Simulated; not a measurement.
{"material": "amorphous BaHfO₃ on monolayer WS₂", "family": "amorphous insulators on monolayer channels", "design": {"channel": "WS2", "host": "Hf", "guest": "Ba", "share": 0.5, "nitrogen": 0}, "what": "one cell of amorphous BaHfO₃", "formula": "Ba19Hf19O57", "method": "Quenched from the melt with the learned potential PET-MAD, which also gave the vibrations, and relaxed with its cell in r²SCAN (our DFT code). The gap with vibrations is from one snapshot, so its difference from the gap at rest is noisy. A gap is at Γ. It passes over one filled level for every 20 anions, and up to as many empty ones that are spread over fewer than ten atoms. The optical permittivity is from r²SCAN in VASP.", "check_against_measurements": {"summary": "This method failed its check, against 20 barriers for holes by photoemission on MoS₂ and WS₂ of one or more layers. A change of insulator was 1.31 eV off (root mean square), where 0.5 was allowed and predicting no change gives 1.28. The values were 1.0 eV off, and the worst, one each of TiO₂ and ZnO, 2.5 eV. Three changes of channel on silica were 0.95 eV off, against 0.57. Six conduction edges by internal photoemission were from 0.4 eV too low to 1.4 eV too high. These figures are from before hydrogen was tethered to the anions in the melt. The channel's gap, which the barrier for electrons subtracts, is unchecked, as are the density, the permittivity and the bonds.", "properties": {}}, "caveats": ["By our own rule, a cell is partly crystallised if its cations' strongest Bragg peak is over half a perfect crystal's. Glassy ones have 0.15 to 0.4 of it, and some lie between.", "The hybrid's gaps of these glasses can miss those of real films by about 2 eV either way. Silica's is 9.9 eV against a measured 8.9 (Afanas'ev and Stesmans, 2000)."], "quench_ps": 13.8, "partly_crystallised": false, "density_g_cm3": 6.399, "optical_permittivity_zz": 3.379, "gap_ev": {"r2scan": 3.322, "hse06": 4.279, "dielectric_dependent_pbe0": 5.411, "dielectric_dependent_pbe0_with_vibrations": 5.298}, "cations": {"Ba": {"anions_around": 5.842, "median_bond_angstrom": 2.71}, "Hf": {"anions_around": 5.316, "median_bond_angstrom": 2.051}}, "largest_force_left_ev_angstrom": 0.056, "structure_from_learned_potential": {"lattice_angstrom": [[12.118, 0.0, 0.0], [0.0, 12.118, 0.0], [0.0, 0.0, 12.118]], "sites_fractional": [["O", 0.3341, 0.922, 0.3332], ["Ba", 0.3771, 0.244, 0.4482], ["O", 0.0903, 0.4584, 0.781], ["O", 0.8411, 0.8493, 0.2872], ["Ba", 0.2529, 0.2307, 0.1463], ["O", 0.5473, 0.8429, 0.3779], ["O", 0.9415, 0.6252, 0.2959], ["O", 0.307, 0.0238, 0.6118], ["O", 0.7788, 0.7833, 0.5944], ["O", 0.1243, 0.7721, 0.21], ["O", 0.8473, 0.3332, 0.2143], ["O", 0.3643, 0.6912, 0.2933], ["O", 0.4268, 0.9, 0.7706], ["Hf", 0.0096, 0.3531, 0.8834], ["Ba", 0.3778, 0.9656, 0.974], ["Ba", 0.7457, 0.1223, 0.9063], ["O", 0.3228, 0.8257, 0.1288], ["Hf", 0.5423, 0.3096, 0.0778], ["O", 0.2224, 0.3097, 0.5999], ["O", 0.5593, 0.3244, 0.9083], ["Hf", 0.2265, 0.1657, 0.6856], ["Ba", 0.447, 0.4979, 0.2611], ["Ba", 0.7422, 0.8815, 0.1201], ["Hf", 0.442, 0.929, 0.4616], ["O", 0.3861, 0.3855, 0.0803], ["Hf", 0.8289, 0.1751, 0.1954], ["O", 0.3793, 0.6011, 0.0826], ["O", 0.6072, 0.4539, 0.1113], ["O", 0.3802, 0.8115, 0.5597], ["O", 0.1851, 0.746, 0.6583], ["Hf", 0.9837, 0.7815, 0.3132], ["Ba", 0.7472, 0.5734, 0.2216], ["O", 0.699, 0.5208, 0.4212], ["Hf", 0.4666, 0.0472, 0.6995], ["O", 0.9216, 0.4788, 0.9505], ["O", 0.8737, 0.0817, 0.0696], ["Hf", 0.2122, 0.9184, 0.225], ["Hf", 0.465, 0.8108, 0.2329], ["O", 0.5269, 0.9654, 0.1648], ["O", 0.4251, 0.1765, 0.0186], ["O", 0.9446, 0.7251, 0.8296], ["O", 0.8784, 0.2677, 0.8195], ["Hf", 0.8515, 0.6252, 0.9111], ["Hf", 0.0693, 0.0955, 0.4083], ["O", 0.1706, 0.5636, 0.0351], ["O", 0.0905, 0.2271, 0.7687], ["Hf", 0.421, 0.2321, 0.8656], ["Ba", 0.0711, 0.0606, 0.9413], ["Hf", 0.584, 0.4678, 0.5216], ["O", 0.9444, 0.1506, 0.3226], ["O", 0.4331, 0.4472, 0.4684], ["Hf", 0.3072, 0.4878, 0.9766], ["O", 0.7168, 0.1045, 0.3009], ["Ba", 0.5988, 0.7529, 0.6765], ["Hf", 0.2803, 0.8717, 0.6912], ["O", 0.4938, 0.0789, 0.391], ["Ba", 0.2155, 0.6736, 0.463], ["O", 0.0875, 0.5237, 0.54], ["Ba", 0.9613, 0.8608, 0.6704], ["Ba", 0.3544, 0.4789, 0.6865], ["O", 0.6422, 0.3308, 0.5754], ["O", 0.0081, 0.7724, 0.4697], ["Ba", 0.7437, 0.9458, 0.4601], ["O", 0.2045, 0.0286, 0.11], ["Ba", 0.5603, 0.6193, 0.979], ["Hf", 0.0843, 0.3959, 0.6296], ["Ba", 0.7998, 0.2787, 0.4464], ["Ba", 0.8815, 0.6107, 0.5185], ["Ba", 0.0252, 0.4557, 0.1751], ["O", 0.5598, 0.5469, 0.6576], ["O", 0.7191, 0.5967, 0.8278], ["O", 0.5815, 0.7253, 0.1639], ["O", 0.5558, 0.9781, 0.5853], ["Ba", 0.1435, 0.6855, 0.8545], ["O", 0.1929, 0.8999, 0.8282], ["O", 0.9418, 0.325, 0.6011], ["Hf", 0.2485, 0.6547, 0.1676], ["O", 0.8507, 0.1068, 0.5642], ["O", 0.082, 0.2947, 0.0137], ["O", 0.4039, 0.2081, 0.6795], ["O", 0.7913, 0.6949, 0.0407], ["Ba", 0.7015, 0.396, 0.7708], ["O", 0.544, 0.1034, 0.8276], ["O", 0.3181, 0.3608, 0.8598], ["O", 0.6619, 0.1883, 0.1095], ["O", 0.9196, 0.041, 0.7881], ["Hf", 0.5619, 0.1066, 0.244], ["O", 0.2137, 0.5285, 0.2597], ["O", 0.4831, 0.2531, 0.2362], ["Hf", 0.9452, 0.1627, 0.6825], ["O", 0.292, 0.1175, 0.832], ["O", 0.0861, 0.1062, 0.5839], ["O", 0.0853, 0.9488, 0.336], ["O", 0.1929, 0.1733, 0.3517], ["O", 0.3609, 0.5873, 0.8608]]}, "structure_after_r2scan": {"lattice_angstrom": [[11.904, 0.026, 0.1], [0.026, 12.143, -0.233], [0.1, -0.233, 12.416]], "sites_fractional": [["O", 0.3363, 0.9483, 0.3182], ["Ba", 0.367, 0.2486, 0.449], ["O", 0.0872, 0.4603, 0.7794], ["O", 0.8429, 0.8483, 0.302], ["Ba", 0.2387, 0.2296, 0.1569], ["O", 0.5354, 0.8527, 0.3819], ["O", 0.9409, 0.627, 0.2997], ["O", 0.3217, 0.0302, 0.6086], ["O", 0.7774, 0.783, 0.5874], ["O", 0.1184, 0.7783, 0.2066], ["O", 0.8459, 0.3379, 0.2119], ["O", 0.3592, 0.701, 0.2918], ["O", 0.4212, 0.8896, 0.7661], ["Hf", 0.0072, 0.3537, 0.8805], ["Ba", 0.3886, 0.97, 0.9821], ["Ba", 0.7399, 0.1338, 0.9082], ["O", 0.3222, 0.8286, 0.1292], ["Hf", 0.5352, 0.3056, 0.0842], ["O", 0.2301, 0.3108, 0.6118], ["O", 0.5603, 0.3123, 0.9169], ["Hf", 0.2326, 0.1632, 0.6882], ["Ba", 0.4388, 0.4987, 0.2647], ["Ba", 0.7505, 0.8845, 0.1333], ["Hf", 0.4258, 0.9478, 0.4597], ["O", 0.3759, 0.3813, 0.0905], ["Hf", 0.8301, 0.1791, 0.1896], ["O", 0.3833, 0.5976, 0.0927], ["O", 0.6, 0.4506, 0.1198], ["O", 0.3258, 0.8306, 0.5185], ["O", 0.278, 0.6847, 0.6801], ["Hf", 0.9896, 0.7824, 0.323], ["Ba", 0.7438, 0.5783, 0.2251], ["O", 0.7028, 0.5093, 0.4154], ["Hf", 0.4644, 0.0398, 0.7055], ["O", 0.9267, 0.486, 0.9517], ["O", 0.8741, 0.0836, 0.0617], ["Hf", 0.2068, 0.9255, 0.2219], ["Hf", 0.4631, 0.82, 0.2374], ["O", 0.5312, 0.9693, 0.1672], ["O", 0.4142, 0.1749, 0.0236], ["O", 0.9452, 0.7279, 0.8294], ["O", 0.8729, 0.2769, 0.8179], ["Hf", 0.8551, 0.6288, 0.9125], ["Hf", 0.0499, 0.0962, 0.4138], ["O", 0.1729, 0.5728, 0.0318], ["O", 0.0864, 0.2268, 0.7675], ["Hf", 0.4163, 0.2274, 0.8727], ["Ba", 0.0647, 0.0672, 0.9338], ["Hf", 0.5851, 0.4656, 0.5162], ["O", 0.948, 0.1551, 0.3049], ["O", 0.4278, 0.4535, 0.4711], ["Hf", 0.3117, 0.4852, 0.9853], ["O", 0.7208, 0.1087, 0.2986], ["Ba", 0.6153, 0.7476, 0.6946], ["Hf", 0.2891, 0.8446, 0.6768], ["O", 0.4992, 0.0893, 0.3972], ["Ba", 0.2268, 0.6465, 0.4592], ["O", 0.0825, 0.5168, 0.5446], ["Ba", 0.9605, 0.8639, 0.6682], ["Ba", 0.3616, 0.483, 0.6979], ["O", 0.6435, 0.3301, 0.5675], ["O", 0.0255, 0.7645, 0.4734], ["Ba", 0.7337, 0.9486, 0.4609], ["O", 0.1956, 0.0271, 0.105], ["Ba", 0.5669, 0.6183, 0.9938], ["Hf", 0.085, 0.3936, 0.6318], ["Ba", 0.8091, 0.2878, 0.4344], ["Ba", 0.8825, 0.6097, 0.5106], ["Ba", 0.019, 0.4661, 0.1629], ["O", 0.5743, 0.5481, 0.6513], ["O", 0.72, 0.5989, 0.8323], ["O", 0.5863, 0.7338, 0.1725], ["O", 0.5492, 0.9699, 0.5858], ["Ba", 0.1474, 0.6726, 0.8455], ["O", 0.156, 0.8792, 0.7651], ["O", 0.9392, 0.322, 0.6026], ["Hf", 0.2473, 0.6619, 0.1668], ["O", 0.8978, 0.1028, 0.5244], ["O", 0.0722, 0.2913, 0.0076], ["O", 0.4137, 0.2075, 0.6992], ["O", 0.7952, 0.6968, 0.0437], ["Ba", 0.6927, 0.3976, 0.7657], ["O", 0.5393, 0.0858, 0.8401], ["O", 0.3124, 0.3557, 0.8702], ["O", 0.6581, 0.1891, 0.1158], ["O", 0.9025, 0.0494, 0.7678], ["Hf", 0.562, 0.1113, 0.2489], ["O", 0.2065, 0.5381, 0.2557], ["O", 0.4741, 0.2531, 0.2398], ["Hf", 0.9528, 0.1637, 0.6705], ["O", 0.2872, 0.106, 0.8323], ["O", 0.0999, 0.1064, 0.5905], ["O", 0.0799, 0.9513, 0.3382], ["O", 0.1793, 0.1791, 0.367], ["O", 0.3877, 0.5727, 0.8784]]}, "run_times": ["r²SCAN and HSE06 on the channel in our DFT code, 2 runs (3 to 12 atoms): 22 to 28 s each on 16 vCPUs (AMD EPYC, Intel Xeon).", "melt, quench and vibrations of the glass with PET-MAD, 6 runs (95 atoms): 847 to 1,868 s each on 4 vCPUs (AMD EPYC, Intel Xeon).", "r²SCAN relaxation of the glass in our DFT code, 6 runs (95 atoms): 130 to 1,600 s each on 16 vCPUs (AMD EPYC, Intel Xeon).", "levels of the glass in our DFT code, once with HSE06 and twice with dielectric-dependent PBE0, 6 runs (95 atoms): 449 to 1,434 s each on 16 vCPUs (AMD EPYC, Intel Xeon).", "melt and quench of the film with PET-MAD, 16 runs (117 atoms): 1,477 to 2,010 s each on 4 vCPUs (AMD EPYC).", "relaxation of the sheet on the film with PET-MAD and D3, 16 runs (153 atoms): 359 to 568 s each on 4 vCPUs (AMD EPYC).", "r²SCAN+rVV10 relaxation of the stack in our DFT code, 16 runs (153 atoms): 69 to 397 s each on 16 vCPUs (AMD EPYC, Intel Xeon)."]}